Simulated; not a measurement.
{"formula": "Ba2Au6GaAl", "space_group": "C2/m", "property": "Bader charges", "method": {"name": "r²SCAN, with Bader's analysis of the density", "program": "our DFT code", "known_error": "In our tests on over 100 crystals, our DFT code's and VASP's mean charges of an element differed by 0.01 e in the median, and by about 0.3 e at most, in perchlorates, where our DFT code's match a calculation with all the electrons."}, "notes": ["A Bader charge is not an oxidation state: in a salt it's usually smaller, and in an alloy it also counts how the atoms share the space.", "Our own script averages the atoms' charges, and gives any maximum of the density on a bond between two like atoms of a non-metal or metalloid to those atoms.", "Electrons between the atoms, as in an electride, count as an atom's unless the density has a maximum there.", "The values leave out spin–orbit coupling."], "values": {"mean_charges_e": {"Ba": 1.42, "Au": -0.9, "Ga": 0.58, "Al": 1.97}, "mean_basin_volumes_Å3": {"Ba": 27.6, "Au": 28.4, "Ga": 14.2, "Al": 6.6}}, "structure": {"cell": {"a": 12.336, "b": 6.618, "c": 7.608, "beta": 127.53}, "sites": [["Ba", "4i", 0.253, 0, 0.8249], ["Au", "4i", 0.2511, 0, 0.3374], ["Au", "8j", 0.045, 0.2463, 0.3], ["Ga", "2a", 0, 0, 0], ["Al", "2d", 0, 0.5, 0.5]], "relaxed_in": "r²SCAN", "starting_structure": "a calculated one from the Alexandria database"}, "ground_state": {"method": "r²SCAN", "program": "our DFT code", "energy_above_hull_meV_per_atom": 47, "magnetic_order": "none"}, "run_times": {"this_property": ["Our DFT code, r²SCAN single point with Bader charges (10 atoms, 384 k-points): 21 s on 16 vCPUs (AMD EPYC)."]}}